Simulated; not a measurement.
{"material": "amorphous Si₅₃Na₂₆Zr₁₂Ti₉ oxide", "nominal_atomic_percent": {"Na": 9.96, "O": 61.69, "Si": 20.31, "Ti": 3.45, "Zr": 4.6}, "how_its_cells_were_made": "The learned potential PET-MAD-S 1.6 cooled 6 melts of about 100 atoms (starting temperature 4000 to 4300 K) at 88 to 95 K/ps, with its pressure corrected to DFT's, to 45% of their starting temperature, and then to 300 K in a few ps. VASP, in r²SCAN+rVV10 without spin, then relaxed each glass's atoms and volume at 0 K. Springs kept the hot anions from pairing. So fast a quench leaves more disorder than a real glass has, and the composition may really crystallise or unmix.", "cell": "Number 3 of 6. One cell's values scatter about the glass's.", "atoms_in_the_cell": {"Na": 10, "O": 63, "Si": 21, "Ti": 3, "Zr": 5}, "structure": {"method": "A learned potential's quench, last relaxed in r²SCAN+rVV10 by our DFT code.", "cubic_cell_side_angstrom": 11.137, "positions_angstrom": {"Na": [[10.95, 11.05, 8.42], [2.6, 5.71, 10.66], [4.34, 9.14, 6.25], [5.27, 5.26, 9.17], [1.55, 2.67, 2.26], [6.72, 1.59, 3.07], [0.86, 2.96, 9.9], [9.67, 8.19, 10.01], [8.07, 4.83, 4.08], [3.21, 9.15, 9.43]], "O": [[2.21, 7.48, 0.93], [9.93, 5.22, 5.75], [9.36, 9.0, 3.24], [8.75, 4.4, 0.92], [6.67, 6.97, 8.13], [10.22, 4.26, 3.14], [0.96, 5.73, 4.34], [10.79, 7.77, 5.8], [3.14, 1.4, 8.47], [2.8, 1.43, 4.01], [1.85, 0.22, 6.46], [4.02, 5.36, 1.61], [3.41, 5.42, 6.84], [4.91, 3.02, 5.12], [5.24, 3.0, 8.17], [3.69, 6.86, 9.09], [8.33, 2.71, 5.29], [7.14, 3.39, 10.25], [2.5, 9.54, 4.66], [2.68, 1.18, 0.76], [10.62, 5.86, 10.55], [3.01, 4.12, 3.92], [5.86, 5.26, 3.6], [5.25, 0.5, 1.67], [8.2, 7.08, 6.02], [11.14, 10.88, 4.15], [2.65, 2.72, 6.27], [9.49, 2.21, 10.04], [6.49, 5.01, 6.31], [6.8, 0.95, 6.17], [0.28, 1.31, 0.59], [8.06, 1.9, 1.14], [6.5, 6.25, 1.28], [2.37, 7.79, 6.91], [1.38, 10.6, 10.09], [8.5, 0.14, 4.33], [1.29, 6.02, 8.55], [7.41, 0.92, 9.11], [3.15, 3.76, 9.73], [9.54, 0.94, 6.71], [1.58, 10.16, 1.58], [7.72, 9.28, 8.93], [6.95, 10.5, 0.02], [3.28, 6.81, 4.19], [4.8, 1.8, 10.46], [6.21, 3.7, 1.56], [1.04, 4.82, 1.48], [1.08, 7.92, 3.04], [8.14, 3.1, 7.85], [0.18, 3.21, 5.27], [10.8, 8.57, 0.95], [8.27, 8.16, 0.86], [9.62, 0.02, 1.97], [5.16, 9.29, 8.28], [5.52, 7.23, 5.72], [6.14, 7.87, 10.43], [9.75, 6.6, 2.3], [4.31, 10.35, 11.08], [5.86, 8.84, 1.7], [9.92, 6.7, 8.06], [9.35, 10.72, 10.31], [0.61, 1.99, 7.85], [10.58, 4.21, 8.42]], "Si": [[6.7, 7.74, 0.79], [1.21, 8.57, 1.56], [8.06, 2.41, 9.31], [2.07, 1.62, 7.28], [10.96, 4.6, 4.53], [9.54, 8.14, 1.89], [10.9, 5.68, 8.95], [7.55, 3.36, 0.69], [6.74, 6.62, 6.55], [6.28, 8.39, 8.87], [4.19, 0.81, 0.39], [9.74, 6.74, 6.42], [4.03, 2.57, 9.2], [7.81, 10.65, 9.79], [9.7, 10.59, 3.46], [2.75, 6.5, 7.88], [3.31, 2.79, 4.79], [1.43, 0.13, 0.36], [8.33, 1.09, 5.65], [5.64, 10.21, 0.89], [5.56, 5.15, 2.03]], "Ti": [[9.6, 0.98, 0.42], [10.33, 5.17, 1.36], [1.76, 11.1, 4.66]], "Zr": [[2.32, 6.01, 2.54], [10.16, 2.95, 6.9], [1.54, 7.72, 5.08], [4.48, 5.49, 5.14], [6.39, 2.9, 6.58]]}}, "density": {"method": "The volume that VASP's r²SCAN+rVV10 gave after the learned potential's quench.", "known_error": "It was 4% from the measured density (root mean square) in 45 oxide glasses and dense films.", "g_per_cm3": 2.92}, "thermal_conductivity": {"method": "Calculated by the harmonic theory of Allen and Feldman, in r²SCAN+rVV10 without spin, by our plane-wave PAW DFT code. That relaxed the cell's atoms again at its volume, to 0.003 eV/Å, and found its force constants by perturbation theory, at 500 eV and Γ. They were interpolated to 4×4×4 wavevectors, with the long-ranged forces of the Born charges. A mode's diffusivity sums its couplings to the others by the heat flux, and we gave that sum's delta function a Gaussian's standard deviation of 1.3 meV, which is four spacings of the lower half of the modes. The modes have Bose–Einstein statistics, and the structure is frozen at every temperature. Anharmonicity, the long free paths of sound waves, any electrons' heat and a film's interfaces are left out.", "known_error": "It usually reads low, and it failed its check on films. For about 55 bulk oxide glasses at room temperature, it gave a median 0.8 of the measured value, and 0.65 to 1.1 for eight in ten. About a quarter of those were measured as diffusivities, which we multiplied by our own heat capacities. For 19 oxide and nitride films the median was 0.8 too, but that range was 0.5 to 1.6, and it predicted the changes between one laboratory's films no better than assuming none. In–Zn and In–Ga–Zn oxides read 0.45 to 0.75, and no oxide of Hf or Zr could be checked. Other temperatures are nearly unchecked, and the cold values can be much lower still, as Si₃N₄'s was at 100 K.", "at_300_k_w_per_m_k": 0.723, "along_x_y_and_z_at_300_k_w_per_m_k": [0.822, 0.669, 0.677], "by_temperature_w_per_m_k": {"100 K": 0.392, "150 K": 0.525, "200 K": 0.613, "250 K": 0.676, "300 K": 0.723, "400 K": 0.787, "500 K": 0.827, "600 K": 0.853}}, "dielectric_response": {"method": "Perturbation theory in r²SCAN+rVV10 by our DFT code, on a shifted 2×2×2 mesh, with the ions' part from the harmonic modes at Γ. One soft mode can dominate that part in a cell.", "known_error": "These weren't themselves checked against measurements. In 356 oxide cells both constants were a median 2% above those of a method in VASP, whose static constant erred by about 25% against measured oxides. That one was 1.6 to 1.8 times too high for five of nine films with much La or Zr, and only 0.4 to 0.6 of the four highest measured constants, those of Nb₂O₅, SrTa₂O₆, LaLuO₃ and a bismuth borate.", "electronic_dielectric_constant": 2.71, "static_dielectric_constant": 8.37, "mean_born_charges_e": {"Na": 1.13, "O": -1.82, "Si": 3.27, "Ti": 4.04, "Zr": 4.53}}, "run_times": ["r²SCAN+rVV10 relaxation, perturbation theory with a field and Allen–Feldman sums in our DFT code (102 atoms): 498 s on 16 vCPUs (AMD EPYC)."]}